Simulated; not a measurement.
{"material": "ErAs on AlGaN₂(0001)", "family": "contacts to nitride semiconductors", "design": {"semiconductor": "AlGaN2", "face": "(0001)", "contact": "ErAs"}, "name": "ErAs on AlGaN₂(0001)", "semiconductor": "AlGaN2", "semiconductor_face": "(0001)", "contact": "ErAs", "contact_structure": "rock salt", "contact_space_group": "Fm-3m", "spin": "none, so any magnetic order is left out", "terminating_element": null, "segregated_element": null, "method": "Periodic cells of alternating semiconductor and contact, each with two interfaces and its own orientation of the contact, which takes the strain. The learned potential PET-MAD chose each cell's endings and arrangement. Our DFT code then relaxed all but the semiconductor's middle in r²SCAN (PAW, 480 eV). A barrier joins r²SCAN's Fermi level to the bulk's HSE06 band edges through the electrostatic potential in that middle, with spin–orbit coupling in the valence edge. It is the named face's, and the interface energy is the mean of that face's and the opposite one's. The interface energy is against the bulk semiconductor and the strained contact, whose strain energy is the learned potential's, at the chemical potentials given, which are in the middle of any range that is left free, and against the pure element for any added atoms. That with no reservoir has each cell at the potentials that favour it least, of those that the two crystals allow with the difference between the two mixed elements held as given. A relaxation has settled once its forces are under 0.12 eV/Å and the next step promises under 0.03 eV, or once they are under 0.35 eV/Å and two steps have gained under 0.03 eV.", "check_against_measurements": {"summary": "This method failed its comparison with measurements on such contacts. Against published electron barriers of 13 contacts on GaN and AlN, it was 1.16 eV off (root mean square), though studies of n-type and p-type layers differ by more than that among themselves. Within one study, the difference between two contacts was 1.00 eV off, which is worse than the 0.42 eV of predicting none. AlGaN₂, BN, most compounds and interface energies are unchecked. That comparison came before the search was made to favour stoichiometric faces, and a rerun of most of its cases was still worse than predicting none. The calculated gaps of GaN and AlN are 3.15 and 5.61 eV, against a measured 3.43 (Liu et al., MRS Proceedings) and 6.02 (Physical Review B 82, 075208, 2010). So these values are this method's, and aren't known to be a real contact's.", "properties": {}}, "known_limit": "Where our DFT code holds a lanthanide's 4f shell in the core, it uses pslibrary's PAW files with an added f projector. That projector was set by agreement with VASP, so a repeat in VASP isn't wholly independent.", "notes": ["across this face the ordered alloy is a stack of pure planes, and each face is tried with only three of its four endings, so which parent compound's layer the contact meets, and a surplus of up to a plane, needn't be a preference", "on this polar face the barrier is rough, as the potential's slope in the semiconductor's middle is followed in a straight line to the face", "arsenic's chemical potential is against its layers as r²SCAN relaxed them, which lie much further apart than in grey arsenic", "the 4f electrons of Er are held in the core, as for a trivalent atom", "every interface is clean and at 0 K; the search lets the outer 3 to 4 Å of each crystal mix, which for a reactive metal can take up most or all of the contact, as that may be only 11 Å thick", "the search is short and can miss the lowest arrangement, and the barriers have no image lowering or band bending", "the k-mesh is shifted to leave out the zone's centre, so states at a band's very edge aren't sampled; a negative barrier means that the Fermi level lies in the band, and its size is rough", "VASP supplied the band edges' small steps from the k-mesh to the true extrema, and the spin–orbit shift", "the learned potential was given Y in place of Er", "the two mixed elements' chemical potentials differ as the energies of formation of AlN and GaN do, or as nearly as the contact allows", "in choosing the cells, any more or less N than a stoichiometric face has was priced at whichever end of the semiconductor's range of chemical potentials favours it least", "AlGaN₂ is an ordered crystal, which stands for the alloy with equal parts", "the search could add or remove outer atoms, so the element that meets the contact needn't be the one that usually ends this face"], "electron_barrier_eV": 0.56, "hole_barrier_eV": 3.63, "hse06_band_gap_eV": 4.18, "interface_energy_J_per_m2": 1.37, "interface_energy_with_no_reservoir_J_per_m2": 2.5, "values_are": "means over the cells", "cells_without_a_result": 0, "barrier_standard_error_eV": 0.19, "barrier_standard_error_is": "from the 0.27 eV by which such a contact's cells usually scatter", "chemical_potentials_against_the_elements_eV": {"Al": -2.6, "Ga": -0.65, "N": -0.65, "Er": -1.8, "As": -1.8}, "cells": [{"contact_face": "(111)", "contact_strains_percent": [2.4, 2.4], "area_angstrom2": 60.0, "formula": "Al28As16Er20Ga32N62", "electron_barrier_eV": 0.39, "hole_barrier_eV": 3.8, "interface_energy_J_per_m2": 1.4, "rough_electron_barrier_at_the_opposite_face_eV": 1.5, "k_mesh": [4, 4, 1], "largest_force_eV_per_angstrom": 0.157, "relaxation_settled": true, "thickest_mixed_layer_angstrom": 0.0, "contact_atoms": 36, "contact_atoms_over_3.6_angstrom_from_the_semiconductors": 22, "structure_from_the_learned_potential": {"lattice_angstrom": [[-1.573, 8.172, 0.0], [-6.291, -5.448, 0.0], [3.423, -0.688, 38.157]], "species": ["As", "As", "As", "As", "Er", "Er", "Er", "Er", "N", "N", "N", "N", "N", "N", "N", "Ga", "Ga", "Ga", "Ga", "Ga", "Ga", "Ga", "N", "N", "N", "N", "N", "N", "N", "Al", "Al", "Al", "Al", "Al", "Al", "Al", "N", "N", "N", "N", "N", "N", "N", "Ga", "Ga", "Ga", "Ga", "Ga", "Ga", "Ga", "N", "N", "N", "N", "N", "N", "N", "Al", "Al", "Al", "Al", "Al", "Al", "Al", "N", "N", "N", "N", "N", "N", "N", "Ga", "Ga", "Ga", "Ga", "Ga", "Ga", "Ga", "N", "N", "N", "N", "N", "N", "N", "Al", "Al", "Al", "Al", "Al", "Al", "Al", "N", "N", "N", "N", "N", "N", "N", "Ga", "Ga", "Ga", "Ga", "Ga", "Ga", "Ga", "Al", "Al", "Al", "N", "N", "N", "N", "N", "N", "N", "Al", "Al", "Al", "Al", "Ga", "Ga", "Ga", "Ga", "N", "N", "N", "N", "N", "N", "Er", "Er", "Er", "Er", "As", "As", "As", "As", "Er", "Er", "Er", "Er", "As", "As", "As", "As", "Er", "Er", "Er", "Er", "As", "As", "As", "As", "Er", "Er", "Er", "Er"], "cartesian_positions_angstrom": [[-6.319, 0.845, -14.133], [-5.518, -3.215, -14.117], [-2.422, -0.494, -14.122], [-3.168, 3.581, -14.027], [-7.905, 2.67, -12.696], [-3.117, -2.683, -12.386], [-4.087, 1.306, -12.365], [-7.027, -1.476, -12.382], [-4.656, -2.728, -10.603], [-6.319, -0.055, -10.62], [-4.695, 2.672, -10.592], [-3.179, 0.057, -10.6], [-3.208, 5.446, -10.596], [-1.54, 2.776, -10.581], [-1.578, 8.168, -10.5], [-1.625, -0.894, -9.889], [-6.252, -3.605, -9.889], [-6.288, 1.767, -9.89], [-4.719, -0.912, -9.876], [-1.644, 4.598, -9.786], [-4.73, 4.448, -9.777], [-3.062, 1.855, -9.787], [-6.284, 1.804, -7.928], [-1.586, -0.911, -7.927], [-6.285, -3.622, -7.926], [-4.719, -0.909, -7.918], [-1.586, 4.552, -7.874], [-4.719, 4.522, -7.868], [-3.13, 1.824, -7.873], [-0.001, -0.001, -7.352], [-3.146, -0.007, -7.317], [-6.284, 0.002, -7.315], [-4.725, -2.721, -7.314], [-3.156, 5.461, -7.294], [-1.555, 2.727, -7.298], [-4.724, 2.706, -7.295], [-4.72, -2.722, -5.433], [-6.291, 0.0, -5.434], [-3.148, -0.001, -5.434], [-4.722, 2.72, -5.421], [-0.001, 0.0, -5.456], [-1.569, 2.725, -5.423], [-3.149, 5.452, -5.421], [-6.288, -3.637, -4.758], [-1.572, 4.543, -4.754], [-4.719, -0.907, -4.755], [-6.298, 1.816, -4.757], [-1.571, -0.901, -4.758], [-3.145, 1.815, -4.754], [-4.722, 4.54, -4.754], [-6.291, -3.632, -2.798], [-1.573, 4.54, -2.798], [-4.718, -0.908, -2.798], [-6.291, 1.816, -2.798], [-1.573, -0.908, -2.798], [-3.145, 1.816, -2.798], [-4.718, 4.54, -2.798], [-4.718, -2.724, -2.226], [-6.291, 0.0, -2.226], [-3.145, 0.0, -2.226], [-4.718, 2.724, -2.226], [0.0, 0.0, -2.226], [-1.573, 2.724, -2.226], [-3.145, 5.448, -2.226], [-4.718, -2.724, -0.334], [-6.291, 0.0, -0.334], [-3.145, 0.0, -0.334], [-4.718, 2.724, -0.334], [0.0, 0.0, -0.334], [-1.573, 2.724, -0.334], [-3.145, 5.448, -0.334], [-6.291, -3.632, 0.334], [-1.573, 4.54, 0.334], [-4.718, -0.908, 0.334], [-6.291, 1.816, 0.334], [-1.573, -0.908, 0.334], [-3.145, 1.816, 0.334], [-4.718, 4.54, 0.334], [-6.291, -3.632, 2.3], [-1.573, 4.54, 2.3], [-4.718, -0.908, 2.3], [-6.291, 1.816, 2.3], [-1.573, -0.908, 2.3], [-3.145, 1.816, 2.3], [-4.718, 4.54, 2.3], [-4.718, -2.724, 2.872], [-6.291, 0.0, 2.872], [-3.145, 0.0, 2.872], [-4.718, 2.724, 2.872], [0.0, 0.0, 2.872], [-1.573, 2.724, 2.872], [-3.145, 5.448, 2.872], [-4.766, -2.711, 4.742], [-6.325, 0.005, 4.792], [-3.113, -0.004, 4.866], [-4.722, 2.68, 4.743], [0.005, 0.0, 4.798], [-1.557, 2.765, 4.795], [-3.146, 5.429, 4.782], [-6.312, -3.635, 5.436], [-1.593, 4.563, 5.53], [-4.756, -0.904, 5.353], [-6.292, 1.807, 5.435], [-1.514, -0.966, 5.449], [-3.115, 1.868, 5.362], [-4.756, 4.525, 5.444], [-3.094, 0.056, 7.514], [-4.67, 2.973, 7.552], [-4.488, -2.819, 7.546], [-4.638, -0.941, 7.374], [-3.107, 1.905, 7.425], [-1.506, -0.876, 7.516], [-1.534, 4.613, 7.549], [-4.695, 4.558, 8.548], [-6.196, 1.846, 7.445], [-6.225, -3.593, 7.455], [-6.15, 0.005, 8.08], [-3.024, 5.568, 8.36], [-1.518, 2.782, 8.108], [0.096, 0.038, 8.086], [-1.283, 4.656, 10.703], [-5.963, 1.907, 10.342], [-4.554, 4.628, 10.416], [-6.034, -3.477, 10.34], [-2.915, 5.652, 10.259], [-5.942, 0.08, 9.962], [-1.394, 2.784, 10.0], [-7.508, 2.881, 9.954], [-4.588, 2.821, 11.228], [-4.536, -2.706, 11.216], [-2.708, 6.497, 12.342], [-5.181, -0.746, 12.148], [-2.533, 2.536, 12.122], [-5.948, 3.834, 12.835], [-2.902, 0.148, 13.81], [-6.778, 1.44, 14.039], [-6.163, -2.573, 14.145], [-3.592, 4.364, 14.127], [-1.296, 4.712, 15.772], [-4.444, 1.963, 15.723], [-0.562, 0.61, 15.707], [-3.697, -2.064, 15.739], [-2.911, 6.537, 17.394], [-6.041, 3.794, 17.367], [-2.118, 2.421, 17.386], [-5.236, -0.264, 17.394], [-6.038, -2.561, 19.04], [-2.896, 0.177, 19.064], [-6.824, 1.543, 19.053], [-3.69, 4.246, 19.048], [-1.324, 4.708, 20.712], [-4.472, 1.989, 20.743], [-0.535, 0.63, 20.724], [-3.689, -2.102, 20.719], [-6.064, 3.826, 22.368], [-2.898, 6.523, 22.35], [-5.267, -0.315, 22.362], [-2.077, 2.453, 22.368]]}, "structure_relaxed_in_r2scan": {"lattice_angstrom": [[-1.573, 8.172, 0.0], [-6.291, -5.448, 0.0], [3.435, -0.858, 37.145]], "species": ["As", "As", "As", "As", "Er", "Er", "Er", "Er", "N", "N", "N", "N", "N", "N", "N", "Ga", "Ga", "Ga", "Ga", "Ga", "Ga", "Ga", "N", "N", "N", "N", "N", "N", "N", "Al", "Al", "Al", "Al", "Al", "Al", "Al", "N", "N", "N", "N", "N", "N", "N", "Ga", "Ga", "Ga", "Ga", "Ga", "Ga", "Ga", "N", "N", "N", "N", "N", "N", "N", "Al", "Al", "Al", "Al", "Al", "Al", "Al", "N", "N", "N", "N", "N", "N", "N", "Ga", "Ga", "Ga", "Ga", "Ga", "Ga", "Ga", "N", "N", "N", "N", "N", "N", "N", "Al", "Al", "Al", "Al", "Al", "Al", "Al", "N", "N", "N", "N", "N", "N", "N", "Ga", "Ga", "Ga", "Ga", "Ga", "Ga", "Ga", "Al", "Al", "Al", "N", "N", "N", "N", "N", "N", "N", "Al", "Al", "Al", "Al", "Ga", "Ga", "Ga", "Ga", "N", "N", "N", "N", "N", "N", "Er", "Er", "Er", "Er", "As", "As", "As", "As", "Er", "Er", "Er", "Er", "As", "As", "As", "As", "Er", "Er", "Er", "Er", "As", "As", "As", "As", "Er", "Er", "Er", "Er"], "cartesian_positions_angstrom": [[-6.311, 0.869, -14.016], [-5.517, -3.182, -13.997], [-2.415, -0.477, -14.008], [-3.166, 3.606, -13.93], [-7.896, 2.697, -12.693], [-3.114, -2.682, -12.371], [-4.057, 1.336, -12.362], [-7.059, -1.452, -12.376], [-4.632, -2.726, -10.552], [-6.327, -0.072, -10.567], [-4.687, 2.668, -10.561], [-3.19, 0.072, -10.556], [-3.211, 5.445, -10.561], [-1.538, 2.783, -10.554], [-1.576, 8.169, -10.496], [-1.628, -0.889, -9.91], [-6.244, -3.601, -9.912], [-6.287, 1.761, -9.911], [-4.719, -0.911, -9.871], [-1.645, 4.595, -9.779], [-4.722, 4.447, -9.772], [-3.062, 1.858, -9.782], [-6.285, 1.805, -7.912], [-1.586, -0.909, -7.911], [-6.284, -3.623, -7.911], [-4.718, -0.909, -7.883], [-1.588, 4.551, -7.848], [-4.717, 4.52, -7.844], [-3.129, 1.825, -7.85], [-0.0, -0.001, -7.362], [-3.145, -0.007, -7.322], [-6.285, 0.004, -7.32], [-4.725, -2.722, -7.32], [-3.156, 5.464, -7.299], [-1.552, 2.726, -7.303], [-4.725, 2.704, -7.3], [-4.718, -2.724, -5.42], [-6.29, 0.0, -5.42], [-3.145, -0.0, -5.421], [-4.72, 2.718, -5.409], [0.0, -0.001, -5.445], [-1.567, 2.724, -5.411], [-3.148, 5.452, -5.409], [-6.287, -3.638, -4.766], [-1.572, 4.542, -4.762], [-4.718, -0.908, -4.765], [-6.298, 1.815, -4.765], [-1.57, -0.902, -4.766], [-3.143, 1.814, -4.763], [-4.721, 4.539, -4.762], [-6.291, -3.632, -2.798], [-1.573, 4.54, -2.798], [-4.718, -0.908, -2.798], [-6.291, 1.816, -2.798], [-1.573, -0.908, -2.798], [-3.145, 1.816, -2.798], [-4.718, 4.54, -2.798], [-4.718, -2.724, -2.226], [-6.291, 0.0, -2.226], [-3.145, 0.0, -2.226], [-4.718, 2.724, -2.226], [0.0, 0.0, -2.226], [-1.573, 2.724, -2.226], [-3.145, 5.448, -2.226], [-4.718, -2.724, -0.334], [-6.291, 0.0, -0.334], [-3.145, 0.0, -0.334], [-4.718, 2.724, -0.334], [0.0, 0.0, -0.334], [-1.573, 2.724, -0.334], [-3.145, 5.448, -0.334], [-6.291, -3.632, 0.334], [-1.573, 4.54, 0.334], [-4.718, -0.908, 0.334], [-6.291, 1.816, 0.334], [-1.573, -0.908, 0.334], [-3.145, 1.816, 0.334], [-4.718, 4.54, 0.334], [-6.291, -3.632, 2.3], [-1.573, 4.54, 2.3], [-4.718, -0.908, 2.3], [-6.291, 1.816, 2.3], [-1.573, -0.908, 2.3], [-3.145, 1.816, 2.3], [-4.718, 4.54, 2.3], [-4.718, -2.724, 2.872], [-6.291, 0.0, 2.872], [-3.145, 0.0, 2.872], [-4.718, 2.724, 2.872], [0.0, 0.0, 2.872], [-1.573, 2.724, 2.872], [-3.145, 5.448, 2.872], [-4.728, -2.738, 4.764], [-6.298, 0.028, 4.762], [-3.142, 0.013, 4.794], [-4.734, 2.734, 4.765], [0.019, -0.002, 4.76], [-1.568, 2.722, 4.767], [-3.151, 5.439, 4.767], [-6.296, -3.652, 5.451], [-1.563, 4.543, 5.423], [-4.75, -0.923, 5.364], [-6.285, 1.836, 5.49], [-1.534, -0.916, 5.381], [-3.165, 1.867, 5.404], [-4.728, 4.536, 5.459], [-3.153, 0.008, 7.554], [-4.717, 2.762, 8.146], [-4.736, -2.709, 7.958], [-4.716, -0.913, 7.322], [-3.189, 1.838, 7.406], [-1.565, -0.886, 7.354], [-1.549, 4.537, 7.36], [-4.719, 4.535, 7.419], [-6.291, 1.843, 7.471], [-6.304, -3.659, 7.404], [-6.258, -0.004, 7.974], [-3.124, 5.463, 7.936], [-1.586, 2.719, 7.959], [-0.033, -0.017, 8.095], [-1.495, 4.536, 10.446], [-6.279, 1.74, 10.451], [-4.685, 4.917, 10.453], [-6.323, -3.62, 10.361], [-3.043, 5.539, 9.735], [-6.147, -0.006, 9.812], [-1.61, 2.666, 9.793], [-7.918, 2.683, 10.05], [-4.725, 2.838, 10.129], [-4.812, -2.61, 9.795], [-2.807, 6.62, 11.701], [-5.033, -1.042, 11.49], [-2.893, 2.402, 11.553], [-5.933, 3.684, 12.477], [-2.981, 0.038, 13.228], [-6.674, 1.232, 13.252], [-6.276, -2.82, 13.264], [-3.624, 4.171, 13.64], [-1.296, 4.552, 15.037], [-4.416, 1.802, 15.116], [-0.608, 0.448, 15.038], [-3.639, -2.192, 15.113], [-2.872, 6.374, 16.633], [-6.067, 3.65, 16.606], [-2.074, 2.272, 16.641], [-5.253, -0.436, 16.64], [-6.028, -2.713, 18.25], [-2.883, 0.027, 18.286], [-6.815, 1.399, 18.257], [-3.68, 4.096, 18.261], [-1.315, 4.566, 19.876], [-4.455, 1.842, 19.894], [-0.528, 0.476, 19.895], [-3.67, -2.253, 19.881], [-6.055, 3.67, 21.46], [-2.884, 6.375, 21.455], [-5.254, -0.463, 21.456], [-2.07, 2.307, 21.46]]}}, {"contact_face": "(111)", "contact_strains_percent": [2.4, 2.4], "area_angstrom2": 60.0, "formula": "Al28As16Er20Ga33N63", "electron_barrier_eV": 0.73, "hole_barrier_eV": 3.46, "interface_energy_J_per_m2": 1.33, "rough_electron_barrier_at_the_opposite_face_eV": 1.45, "k_mesh": [4, 4, 1], "largest_force_eV_per_angstrom": 0.169, "relaxation_settled": true, "thickest_mixed_layer_angstrom": 0.2, "contact_atoms": 36, "contact_atoms_over_3.6_angstrom_from_the_semiconductors": 23, "structure_from_the_learned_potential": {"lattice_angstrom": [[-1.573, 8.172, 0.0], [-6.291, -5.448, 0.0], [-1.07, 0.793, 38.011]], "species": ["As", "As", "As", "As", "Er", "Er", "Er", "Er", "N", "N", "N", "N", "N", "N", "N", "Ga", "Ga", "Ga", "Ga", "Ga", "Ga", "Ga", "N", "N", "N", "N", "N", "N", "N", "Al", "Al", "Al", "Al", "Al", "Al", "Al", "N", "N", "N", "N", "N", "N", "N", "Ga", "Ga", "Ga", "Ga", "Ga", "Ga", "Ga", "N", "N", "N", "N", "N", "N", "N", "Al", "Al", "Al", "Al", "Al", "Al", "Al", "N", "N", "N", "N", "N", "N", "N", "Ga", "Ga", "Ga", "Ga", "Ga", "Ga", "Ga", "N", "N", "N", "N", "N", "N", "N", "Al", "Al", "Al", "Al", "Al", "Al", "Al", "N", "N", "N", "N", "N", "N", "N", "Ga", "Ga", "Ga", "Ga", "Ga", "Ga", "Ga", "Al", "Al", "Al", "N", "N", "N", "N", "N", "N", "N", "Al", "Al", "Al", "Al", "Ga", "N", "Ga", "Ga", "Ga", "N", "N", "Ga", "N", "N", "N", "N", "Er", "Er", "Er", "Er", "As", "As", "As", "As", "Er", "Er", "Er", "Er", "As", "As", "As", "As", "Er", "Er", "Er", "Er", "As", "As", "As", "As", "Er", "Er", "Er", "Er"], "cartesian_positions_angstrom": [[-3.836, 0.477, -14.11], [-4.627, 4.516, -14.096], [-1.537, 7.185, -14.08], [-0.651, 3.066, -14.077], [-6.192, -0.072, -12.68], [-3.082, 2.773, -12.39], [-2.368, -1.409, -12.383], [-5.302, -4.224, -12.343], [-4.693, 2.708, -10.678], [-4.752, -2.752, -10.648], [-3.147, 5.496, -10.626], [-3.093, -0.067, -10.568], [-6.262, -5.376, -10.554], [-1.669, 2.717, -10.544], [-6.286, -0.008, -10.486], [-4.711, 4.54, -9.907], [-6.269, 1.836, -9.882], [-1.611, 4.548, -9.88], [-4.694, -0.95, -9.881], [-6.378, -3.566, -9.792], [-3.173, 1.713, -9.78], [-1.481, -0.866, -9.766], [-4.717, 4.536, -7.946], [-6.283, 1.826, -7.924], [-4.71, -0.922, -7.923], [-1.585, 4.541, -7.92], [-6.303, -3.616, -7.875], [-3.159, 1.797, -7.869], [-1.554, -0.905, -7.859], [-6.29, -0.002, -7.347], [-4.711, -2.723, -7.319], [-3.146, 5.438, -7.315], [-4.727, 2.729, -7.314], [-1.587, 2.738, -7.3], [-7.843, 2.732, -7.296], [-3.153, -0.019, -7.292], [-4.716, -2.725, -5.437], [-6.292, 0.0, -5.452], [-3.148, -0.003, -5.419], [-4.721, 2.729, -5.434], [0.004, 0.002, -5.422], [-1.577, 2.727, -5.424], [-3.15, 5.445, -5.434], [-6.29, -3.628, -4.756], [-1.572, 4.545, -4.759], [-4.724, -0.909, -4.758], [-6.289, 1.812, -4.758], [-1.572, -0.91, -4.756], [-3.149, 1.818, -4.755], [-4.72, 4.541, -4.754], [-6.291, -3.632, -2.798], [-1.573, 4.54, -2.798], [-4.718, -0.908, -2.798], [-6.291, 1.816, -2.798], [-1.573, -0.908, -2.798], [-3.145, 1.816, -2.798], [-4.718, 4.54, -2.798], [-4.718, -2.724, -2.226], [-6.291, 0.0, -2.226], [-3.145, 0.0, -2.226], [-4.718, 2.724, -2.226], [0.0, 0.0, -2.226], [-1.573, 2.724, -2.226], [-3.145, 5.448, -2.226], [-4.718, -2.724, -0.334], [-6.291, 0.0, -0.334], [-3.145, 0.0, -0.334], [-4.718, 2.724, -0.334], [0.0, 0.0, -0.334], [-1.573, 2.724, -0.334], [-3.145, 5.448, -0.334], [-6.291, -3.632, 0.334], [-1.573, 4.54, 0.334], [-4.718, -0.908, 0.334], [-6.291, 1.816, 0.334], [-1.573, -0.908, 0.334], [-3.145, 1.816, 0.334], [-4.718, 4.54, 0.334], [-6.291, -3.632, 2.3], [-1.573, 4.54, 2.3], [-4.718, -0.908, 2.3], [-6.291, 1.816, 2.3], [-1.573, -0.908, 2.3], [-3.145, 1.816, 2.3], [-4.718, 4.54, 2.3], [-4.718, -2.724, 2.872], [-6.291, 0.0, 2.872], [-3.145, 0.0, 2.872], [-4.718, 2.724, 2.872], [0.0, 0.0, 2.872], [-1.573, 2.724, 2.872], [-3.145, 5.448, 2.872], [-4.745, -2.668, 4.812], [-6.295, -0.025, 4.814], [-3.135, -0.026, 4.775], [-4.719, 2.713, 5.022], [0.038, 0.062, 4.738], [-1.588, 2.705, 4.801], [-3.129, 5.407, 4.731], [-6.297, -3.592, 5.439], [-1.586, 4.509, 5.43], [-4.688, -0.86, 5.519], [-6.364, 1.776, 5.306], [-1.526, -0.926, 5.457], [-3.073, 1.72, 5.484], [-4.736, 4.633, 5.351], [-4.788, 2.775, 7.372], [-0.34, -0.083, 7.552], [-3.195, 5.736, 7.537], [-4.777, -0.84, 7.518], [-3.236, 1.787, 7.519], [-1.685, 4.579, 7.428], [-6.404, -3.622, 7.508], [-6.41, 1.872, 7.694], [-4.753, 4.636, 7.453], [-1.71, -0.871, 8.532], [-6.404, -0.056, 8.073], [-1.738, 2.785, 8.072], [-4.785, -2.657, 8.011], [-3.358, 0.093, 8.478], [-6.319, 1.906, 9.897], [-6.43, 0.024, 9.978], [-6.372, -3.596, 10.164], [-4.769, 4.564, 10.308], [-1.599, 4.542, 10.74], [-1.68, 2.795, 9.973], [-4.763, -2.669, 9.913], [-1.636, -0.806, 10.389], [-3.34, 0.107, 10.449], [-3.245, 5.488, 10.852], [-7.83, 2.802, 10.682], [-4.918, 2.802, 10.795], [-4.963, -0.942, 11.506], [-3.042, 1.915, 11.715], [-6.513, 2.972, 12.644], [-3.293, 5.729, 13.058], [-1.424, 3.835, 13.473], [-4.883, 1.118, 13.877], [-4.23, -2.853, 13.917], [-1.058, -0.035, 14.033], [-7.203, 0.75, 15.642], [-4.17, 3.386, 15.649], [-6.514, -3.309, 15.621], [-3.378, -0.566, 15.662], [-6.488, 3.023, 17.247], [-3.333, 5.709, 17.176], [-5.715, -1.07, 17.264], [-2.557, 1.677, 17.258], [-1.78, 3.934, 18.927], [-4.916, 1.199, 18.949], [-0.982, -0.174, 18.924], [-4.116, -2.889, 18.92], [-7.277, 0.75, 20.588], [-4.132, 3.466, 20.592], [-6.49, -3.337, 20.575], [-3.331, -0.622, 20.583], [-2.546, 1.65, 22.246], [-5.687, -1.072, 22.222], [-3.342, 5.716, 22.228], [-6.504, 3.039, 22.224]]}, "structure_relaxed_in_r2scan": {"lattice_angstrom": [[-1.573, 8.172, 0.0], [-6.291, -5.448, 0.0], [-1.222, 0.455, 37.468]], "species": ["As", "As", "As", "As", "Er", "Er", "Er", "Er", "N", "N", "N", "N", "N", "N", "N", "Ga", "Ga", "Ga", "Ga", "Ga", "Ga", "Ga", "N", "N", "N", "N", "N", "N", "N", "Al", "Al", "Al", "Al", "Al", "Al", "Al", "N", "N", "N", "N", "N", "N", "N", "Ga", "Ga", "Ga", "Ga", "Ga", "Ga", "Ga", "N", "N", "N", "N", "N", "N", "N", "Al", "Al", "Al", "Al", "Al", "Al", "Al", "N", "N", "N", "N", "N", "N", "N", "Ga", "Ga", "Ga", "Ga", "Ga", "Ga", "Ga", "N", "N", "N", "N", "N", "N", "N", "Al", "Al", "Al", "Al", "Al", "Al", "Al", "N", "N", "N", "N", "N", "N", "N", "Ga", "Ga", "Ga", "Ga", "Ga", "Ga", "Ga", "Al", "Al", "Al", "N", "N", "N", "N", "N", "N", "N", "Al", "Al", "Al", "Al", "Ga", "N", "Ga", "Ga", "Ga", "N", "N", "Ga", "N", "N", "N", "N", "Er", "Er", "Er", "Er", "As", "As", "As", "As", "Er", "Er", "Er", "Er", "As", "As", "As", "As", "Er", "Er", "Er", "Er", "As", "As", "As", "As", "Er", "Er", "Er", "Er"], "cartesian_positions_angstrom": [[-3.879, 0.453, -13.999], [-4.663, 4.495, -13.98], [-1.578, 7.195, -13.983], [-0.707, 3.06, -13.976], [-6.248, -0.067, -12.681], [-3.115, 2.73, -12.379], [-2.379, -1.416, -12.372], [-5.374, -4.178, -12.36], [-4.671, 2.702, -10.619], [-4.758, -2.76, -10.617], [-3.152, 5.509, -10.592], [-3.08, -0.07, -10.531], [-6.257, -5.361, -10.526], [-1.678, 2.712, -10.514], [-6.288, -0.007, -10.486], [-4.714, 4.537, -9.923], [-6.269, 1.842, -9.902], [-1.615, 4.544, -9.897], [-4.693, -0.947, -9.901], [-6.378, -3.563, -9.789], [-3.168, 1.712, -9.768], [-1.476, -0.864, -9.769], [-4.719, 4.538, -7.924], [-6.285, 1.825, -7.909], [-4.711, -0.92, -7.909], [-1.584, 4.542, -7.905], [-6.303, -3.614, -7.855], [-3.158, 1.796, -7.842], [-1.552, -0.905, -7.843], [-6.29, -0.001, -7.354], [-4.71, -2.721, -7.324], [-3.146, 5.438, -7.321], [-4.729, 2.729, -7.32], [-1.586, 2.739, -7.303], [-7.842, 2.731, -7.302], [-3.152, -0.021, -7.297], [-4.715, -2.725, -5.426], [-6.29, -0.0, -5.441], [-3.147, -0.006, -5.408], [-4.72, 2.728, -5.423], [0.006, 0.002, -5.412], [-1.576, 2.727, -5.412], [-3.148, 5.445, -5.423], [-6.29, -3.629, -4.762], [-1.571, 4.545, -4.764], [-4.724, -0.91, -4.763], [-6.288, 1.811, -4.764], [-1.57, -0.911, -4.762], [-3.149, 1.816, -4.762], [-4.719, 4.54, -4.759], [-6.291, -3.632, -2.798], [-1.573, 4.54, -2.798], [-4.718, -0.908, -2.798], [-6.291, 1.816, -2.798], [-1.573, -0.908, -2.798], [-3.145, 1.816, -2.798], [-4.718, 4.54, -2.798], [-4.718, -2.724, -2.226], [-6.291, 0.0, -2.226], [-3.145, 0.0, -2.226], [-4.718, 2.724, -2.226], [0.0, 0.0, -2.226], [-1.573, 2.724, -2.226], [-3.145, 5.448, -2.226], [-4.718, -2.724, -0.334], [-6.291, 0.0, -0.334], [-3.145, 0.0, -0.334], [-4.718, 2.724, -0.334], [0.0, 0.0, -0.334], [-1.573, 2.724, -0.334], [-3.145, 5.448, -0.334], [-6.291, -3.632, 0.334], [-1.573, 4.54, 0.334], [-4.718, -0.908, 0.334], [-6.291, 1.816, 0.334], [-1.573, -0.908, 0.334], [-3.145, 1.816, 0.334], [-4.718, 4.54, 0.334], [-6.291, -3.632, 2.3], [-1.573, 4.54, 2.3], [-4.718, -0.908, 2.3], [-6.291, 1.816, 2.3], [-1.573, -0.908, 2.3], [-3.145, 1.816, 2.3], [-4.718, 4.54, 2.3], [-4.718, -2.724, 2.872], [-6.291, 0.0, 2.872], [-3.145, 0.0, 2.872], [-4.718, 2.724, 2.872], [0.0, 0.0, 2.872], [-1.573, 2.724, 2.872], [-3.145, 5.448, 2.872], [-4.724, -2.72, 4.771], [-6.291, -0.023, 4.761], [-3.141, -0.011, 4.762], [-4.715, 2.72, 4.784], [-0.024, 0.001, 4.762], [-1.579, 2.723, 4.768], [-3.133, 5.463, 4.777], [-6.298, -3.634, 5.431], [-1.573, 4.53, 5.44], [-4.704, -0.899, 5.446], [-6.319, 1.798, 5.368], [-1.586, -0.9, 5.475], [-3.13, 1.788, 5.431], [-4.712, 4.558, 5.393], [-4.732, 2.695, 7.755], [0.008, 0.006, 7.987], [-3.122, 5.471, 7.985], [-4.695, -0.882, 7.404], [-3.144, 1.782, 7.395], [-1.573, 4.528, 7.417], [-6.3, -3.638, 7.386], [-6.331, 1.782, 7.308], [-4.71, 4.567, 7.368], [-1.587, -0.887, 7.479], [-6.274, -0.029, 7.959], [-1.595, 2.693, 8.02], [-4.755, -2.685, 7.957], [-3.16, 0.015, 8.175], [-5.813, 1.927, 9.96], [-6.194, 0.031, 9.874], [-6.281, -3.614, 10.658], [-4.774, 4.228, 9.92], [-1.487, 4.514, 10.425], [-1.589, 2.72, 9.873], [-4.683, -2.779, 9.804], [-1.442, -0.868, 10.593], [-3.089, 0.005, 10.099], [-3.155, 5.401, 9.97], [-7.677, 2.647, 9.883], [-4.693, 3.063, 11.439], [-4.742, -1.039, 11.195], [-2.785, 1.74, 11.662], [-6.619, 2.821, 12.561], [-3.717, 4.938, 12.462], [-1.83, 3.571, 13.679], [-5.063, 0.8, 13.671], [-4.411, -3.114, 13.878], [-1.412, -0.64, 13.294], [-7.422, 0.344, 15.31], [-4.304, 3.062, 15.438], [-6.712, -3.612, 15.419], [-3.564, -0.928, 15.339], [-6.702, 2.662, 16.916], [-3.516, 5.407, 16.93], [-5.898, -1.402, 16.972], [-2.736, 1.293, 16.968], [-1.967, 3.597, 18.593], [-5.12, 0.848, 18.597], [-1.172, -0.528, 18.563], [-4.315, -3.232, 18.573], [-7.464, 0.402, 20.221], [-4.324, 3.121, 20.204], [-6.683, -3.68, 20.204], [-3.531, -0.963, 20.208], [-2.743, 1.306, 21.793], [-5.874, -1.415, 21.777], [-3.542, 5.385, 21.782], [-6.695, 2.698, 21.777]]}}], "notes_on_the_results": {"notes": ["the search could add or remove atoms at the chemical potentials given, as if from a reservoir, and the interface energy includes what that gained; had the two crystals been their only source, with pure elements left over or the alloy's proportions shifted, the same cells would give 2.50 J/m², or less if those elements reacted in turn"]}, "run_times": ["structure search with the learned potential PET-MAD, 2 runs (158 to 160 atoms): 438 to 443 s each on 16 vCPUs (Intel Xeon).", "r²SCAN relaxation in our DFT code, 2 runs (158 to 160 atoms): 641 to 797 s each on 16 vCPUs (Intel Xeon).", "r²SCAN single point in our DFT code (158 atoms): 927 s on 16 vCPUs (Intel Xeon).", "r²SCAN single point in our DFT code (160 atoms): 171 s on 16 vCPUs (Intel Xeon)."]}